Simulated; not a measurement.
{"formula": "CuCr4TiSe8", "space_group": "F-43m", "property": "plasma frequency and Fermi velocity", "method": {"name": "r²SCAN", "program": "The DFT code and BoltzTraP2 26.3.1", "known_error": "In our tests on 28 metals, its plasma frequencies missed the measured ones by 13% in the median and were mostly too high, most of all in the magnets Fe and FeSn, at 1.7 and 2.6 times the measured."}, "notes": ["BoltzTraP2 interpolated the bands from 73 irreducible k-points. The sums over the Fermi surface are at 300 K, without spin–orbit coupling. The plasma frequency is Drude's, unscreened. All electrons are taken to have one mean free path λ, which isn't calculated. Correlations that make electrons heavier are left out.", "These are the figures of the magnetic order that is given, and can change much with that order.", "The remaining notes are on the crystal's structure and ground state.", "Without a U, r²SCAN can turn an insulating sulfide or selenide with moments into a metal, as r²SCAN did GaV₄S₈ in our tests, though most such metals had no gap in HSE06 either.", "r²SCAN can give a metal moments that are too large, or that the real one lacks, and can choose the wrong order."], "caution": "The crystal's structure or ground state is in some doubt; see the notes after the results.", "values": {"plasma_frequency_eV": 1.23, "rms_fermi_velocity_1e5_m_per_s": 1.68, "resistivity_times_mean_free_path_1e-16_ohm_m2": 62.0, "spin_polarisation_of_current_percent": 100}, "structure": {"cell": {"a": 10.553}, "sites": [["Cu", "4a", 0, 0, 0], ["Cr", "16e", 0.6283, 0.6283, 0.6283], ["Ti", "4c", 0.25, 0.25, 0.25], ["Se", "16e", 0.384, 0.384, 0.384], ["Se", "16e", 0.867, 0.867, 0.867]], "relaxed_in": "r²SCAN", "starting_structure": "a calculated one from the Open Quantum Materials Database"}, "ground_state": {"method": "r²SCAN", "program": "dft", "energy_above_hull_meV_per_atom": 33, "magnetic_order": "ferromagnetic"}, "notes_on_the_results": {"notes": ["The mean plasma frequency is 1.23 eV for the majority spin and 0.00 eV for the minority spin, which add in squares. In these sums the two spins have 0.43 and 0.00 states per eV and atom. With one relaxation time, the current's spin polarisation is 100%, in favour of the majority spin.", "The remaining notes are on the crystal's structure and ground state.", "The Ti ions lie on a symmetry axis and, by a rough count from the net moment, may have their d level partly filled, and no run started from a Jahn–Teller distortion that alternates from ion to ion. So r²SCAN could have missed a gap that needs such a distortion, or an order of the orbitals or charges.", "The ground state's Fermi level lies about 0.3 eV above a gap of about 0.4 eV, with 1 electron between them for every 14 atoms."]}, "run_times": {"this_property": ["r²SCAN single point with band energies, 5 runs (14 atoms, 432 k-points, spin-polarised): from 28 s (bands at 20 k-points) to 2.7 min (bands at 320 k-points) on 16 vCPUs (AMD EPYC), summing to 6.6 min.", "BoltzTraP2, band interpolation and Boltzmann transport, 3 runs (14 atoms, 5 bands): from 3 s (20 irreducible k-points) to 4 s (73 irreducible k-points) on 4 vCPUs (AMD EPYC), summing to 11 s.", "Together these used 1.8 vCPU-hours."]}}